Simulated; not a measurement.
{"formula": "CsTlSiTeSe2", "space_group": "C2/m", "property": "relaxed structure and formation energy", "method": {"name": "r²SCAN+rVV10", "program": "our DFT code"}, "notes": ["A learned potential took the relaxation's first steps, and DFT finished it. No distortion of lower symmetry was looked for, except any that an order of spins or orbitals brings, so the crystal may be unstable against one.", "The values with spin–orbit coupling rest on a further run, with no atom moved. All the others leave it out. In our tests on six compounds, our DFT code and VASP differed by 0.01 eV per atom on average in the coupling's effect on the formation energy.", "The hull is built from a list of measured and predicted phases of these elements, in the same method. Most of those were relaxed by a learned potential and then loosely by DFT, which in a few left the potential's cell as it was.", "Without spin–orbit coupling, which lowers free atoms of Tl, Pb, Bi and Po, the cohesive energy is too high.", "A label such as Se1 counts that element's sites, in the structure's order.", "Our list of phases has no other structure of this formula, so none was compared.", "The gap in r²SCAN+rVV10 is typically 20 to 30% too narrow, by our tests."], "structure": {"cell": {"a": 13.626, "b": 7.367, "c": 9.941, "beta": 123.56}, "sites": [["Cs", "4i", 0.1892, 0, 0.8226], ["Tl", "4i", 0.3951, 0, 0.6039], ["Si", "4i", 0.1261, 0, 0.1987], ["Te", "4g", 0, 0.2539, 0], ["Se", "4i", 0.1233, 0, 0.4207], ["Se", "4i", 0.3087, 0, 0.251]], "relaxed_in": "r²SCAN+rVV10", "before_relaxation": {"source": "a calculated one from the Open Quantum Materials Database", "space_group": "C2/m", "cell": {"a": 14.249, "b": 7.448, "c": 10.308, "beta": 125.44}, "sites": [["Cs", "4i", 0.1852, 0, 0.8187], ["Tl", "4i", 0.3952, 0, 0.6025], ["Si", "4i", 0.126, 0, 0.1969], ["Te", "4g", 0, 0.2548, 0], ["Se", "4i", 0.1275, 0, 0.4167], ["Se", "4i", 0.3039, 0, 0.2498]]}}, "values": {"formation_energy_eV_per_atom": -0.752, "energy_above_hull_meV_per_atom": 35, "cohesive_energy_eV_per_atom": 3.39, "band_gap_eV": 1.5, "gap_is_direct": false, "least_direct_gap_eV": 1.59, "density_g_per_cm3": 5.2, "volume_Å3_per_atom": 34.65, "magnetic_order": "none", "formation_energy_with_spin_orbit_eV_per_atom": -0.727, "band_gap_with_spin_orbit_eV": 1.44, "least_direct_gap_with_spin_orbit_eV": 1.53, "dimensions_of_bonding": 3, "is_polar": false, "nearest_neighbours_Å": {"Si–Se": 2.23, "Si–Te": 2.57, "Tl–Se": 3.02, "Cs–Se": 3.55}, "neighbours": {"Cs": "5 Se at 3.55 to 3.76 Å, 4 Te (2 at 4.01 and 2 at 4.28 Å) and 2 Si at 4.18 and 4.27 Å", "Tl": "3 Se (1 at 3.02, 1 at 3.09 and 1 at 3.45 Å) [TlSe₃, flat, with angles of 75, 96 and 171°; 2 more Se at 3.69 Å]", "Si": "2 Se at 2.23 and 2.24 Å (113° apart) and 2 Te at 2.57 Å [SiSe₂Te₂ tetrahedron, angles 93 to 113°]", "Te": "2 Si at 2.57 Å (87° apart) and 4 Cs (2 at 4.01 and 2 at 4.28 Å)", "Se1": "1 Si at 2.23 Å, 1 Tl at 3.09 Å (Si–Se–Tl 85°) and 2 Cs at 3.55 and 3.58 Å", "Se2": "1 Si at 2.24 Å, 2 Tl at 3.02 and 3.45 Å and 3 Cs (1 at 3.62 and 2 at 3.76 Å)"}, "shortest_distances_of_other_pairs_Å": {"Si–Si": 3.52, "Tl–Si": 3.65, "Tl–Te": 3.82}, "lowest_mixture_of_other_formulas": [{"formula": "Cs2Si2Se5", "space_group": "C2/c", "share_of_atoms": 0.477, "formation_energy_eV_per_atom": -1.002, "structure_is_from": "the Materials Project"}, {"formula": "Tl3SiTe3", "space_group": "P-1", "share_of_atoms": 0.212, "formation_energy_eV_per_atom": -0.309, "structure_is_from": "the Materials Project"}, {"formula": "Cs2SiSe3", "space_group": "C2/m", "share_of_atoms": 0.136, "formation_energy_eV_per_atom": -1.188, "structure_is_by_analogy": true}, {"formula": "Tl5Te3", "space_group": "I4/mcm", "share_of_atoms": 0.121, "formation_energy_eV_per_atom": -0.338, "structure_is_from": "the Materials Project"}, {"formula": "Cs2SiTe4", "space_group": "C2/m", "share_of_atoms": 0.053, "formation_energy_eV_per_atom": -0.753, "structure_is_by_analogy": true}], "energy_above_that_mixture_meV_per_atom": 35}, "notes_on_the_results": {"notes": ["Through its 3 Se, Tl shares edges with 1 Tl and 1 Si, and a corner with 1 Si. Through its 2 Te and 2 Se, Si shares edges with 1 Tl and 1 Si, and a corner with 1 Tl. That count leaves out Cs.", "The formation energy is relative to bcc Cs, hcp Tl, diamond Si, trigonal Te and trigonal Se.", "No moments survive from a start with parallel spins.", "The band gap is indirect, from Γ to a point near k = (0.02, 0, 0.33). At their nearest, the two edges' k-points lie 0.26 Å⁻¹ apart. The least direct gap lies at a point near k = (0.02, 0, −0.27). Here k is in the reciprocal axes of the conventional cell."], "on_the_method": {"known_error": "On compounds with a large volume per atom in our tests, it missed measured formation enthalpies by 0.06 eV per atom and volumes by 1.7% on average. Its competing phases and elements may have used any of our builds. Put on one zero, their energies agreed within 0.13 meV per atom in nine of ten, but about one magnetic run in fifty ended in another state."}}, "run_times": {"relaxation_and_ground_state": ["The learned potential PET-MAD, first guess at the structure, which DFT may not use (12 atoms): 16 s on 4 vCPUs (Intel Xeon).", "Our DFT code, r²SCAN+rVV10 single point, 2 runs (12 atoms): 11 s (18 k-points) and 35 s (3×3×3 k-mesh, spin-polarised) on 4 vCPUs (Intel Xeon).", "Our DFT code, r²SCAN+rVV10 single point (12 atoms, 100 k-points): 12 s on 16 vCPUs (Intel Xeon).", "Our DFT code, r²SCAN+rVV10 relaxation (12 atoms, 3×3×3 k-mesh, 8 steps): 13 s on 16 vCPUs (Intel Xeon).", "Our DFT code, r²SCAN+rVV10 single point with band energies, 3 runs (12 atoms, 3×3×3 k-mesh): from 4 s (bands at 22 k-points) to 16 s (bands at 65 k-points) on 16 vCPUs, summing to 24 s.", "Our DFT code, r²SCAN+rVV10+SOC single point with band energies (12 atoms, 18 k-points, bands at 13 k-points): 22 s on 16 vCPUs (Intel Xeon).", "Together these used 23 vCPU-minutes."]}}